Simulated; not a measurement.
{"formula": "DyCuSn", "space_group": "P6_3mc", "property": "Seebeck coefficient against doping and temperature", "of": {"carriers": "holes"}, "method": {"name": "Boltzmann equation at a constant relaxation time, on HSE06's bands without spin–orbit coupling, as our own script fitted them to its levels and r²SCAN's", "program": "Our DFT code and BoltzTraP2 26.3.1", "known_error": "In our tests on five undoped semimetals at 300 K, it had the wrong sign in two, and missed the measured coefficients by 8 to 79 μV/K, while it gave another, Fe₂VAl, a false gap of about 1 eV. In later tests with our DFT code on ScAs and WSi₂, whose bands overlap by over 1 eV, it had the right signs, and missed their small coefficients by up to 7 μV/K. Our only test on a doped crystal whose bands overlap by over 0.1 eV in r²SCAN was Cu₃SbSe₄, which is really a semiconductor, and there it missed measured coefficients by up to 370 μV/K. Those tests were with spin–orbit coupling."}, "notes": ["Each mass is that of one parabolic band with as many holes and the same conductivity or Seebeck coefficient. Those are of the holes alone, and count the undoped crystal's own among them. The Seebeck mass is null where no such band was found.", "The values without an axis are for grains of all orientations side by side.", "While one sign of carrier conducts, the coefficient depends on how the relaxation time changes with energy, and not on its length. The second set of values has scattering in proportion to the density of states, which in doped crystals missed measurements by more, nearly always falling short, and sometimes had the wrong sign. Among undoped semimetals it had the measured sign in CoSi, NbP, NbAs, TaAs and ScAs, but on r²SCAN's bands not in Fe₂VAl.", "Doping only moves the Fermi level in the static crystal's bands, which is crude at 10²¹ per cm³. Phonon drag and polarons are left out, and whether the crystal can be so doped or so heated isn't calculated.", "The remaining notes are on the crystal's structure and ground state.", "Dy is calculated as trivalent, with its 4f electrons held in the core, so their moment and levels are left out. Its PAW file is pslibrary's, regenerated with an added f projector that was set by agreement with VASP.", "The ground state's values with spin–orbit coupling are our DFT code's without it, plus the changes that VASP finds in r²SCAN, since our DFT code can't add it with our PAW files that hold 4f electrons in the core."], "caution": "Some of these results are doubtful; see the notes after them.", "values": {"net_doping_per_cm3": [1e+18, 1e+19, 1e+20, 1e+21], "seebeck_coefficient_microvolt_per_K": {"300 K": [-10, -10, -10, 2], "600 K": [-19, -19, -18, 5], "900 K": [-25, -25, -24, 7]}, "seebeck_coefficient_with_scattering_by_density_of_states_microvolt_per_K": {"300 K": [8, 8, 9, -29], "600 K": [20, 21, 22, -26], "900 K": [29, 29, 29, -19]}, "seebeck_coefficient_by_axis_microvolt_per_K": {"a": {"300 K": [-10, -10, -10, 0], "600 K": [-19, -19, -18, 0], "900 K": [-25, -25, -24, 0]}, "c": {"300 K": [-10, -10, -9, 13], "600 K": [-20, -19, -17, 27], "900 K": [-26, -25, -21, 38]}}, "conductivity_over_relaxation_time_1e18_per_ohm_m_s": {"300 K": [99, 99, 96, 84], "600 K": [99, 99, 97, 85], "900 K": [100, 100, 98, 87]}, "conductivity_over_relaxation_time_by_axis_1e18_per_ohm_m_s": {"a": {"300 K": [130, 130, 120, 100], "600 K": [130, 130, 120, 100], "900 K": [130, 130, 120, 110]}, "c": {"300 K": [44, 44, 43, 48], "600 K": [45, 45, 44, 48], "900 K": [47, 47, 46, 51]}}, "undoped_seebeck_coefficient_microvolt_per_K": {"300 K": -10, "600 K": -19, "900 K": -25}, "undoped_seebeck_coefficient_with_scattering_by_density_of_states_microvolt_per_K": {"300 K": 8, "600 K": 20, "900 K": 29}, "undoped_seebeck_coefficient_by_axis_microvolt_per_K": {"a": {"300 K": -10, "600 K": -19, "900 K": -25}, "c": {"300 K": -10, "600 K": -20, "900 K": -26}}, "undoped_conductivity_over_relaxation_time_1e18_per_ohm_m_s": {"300 K": 99, "600 K": 99, "900 K": 100}, "undoped_conductivity_over_relaxation_time_by_axis_1e18_per_ohm_m_s": {"a": {"300 K": 130, "600 K": 130, "900 K": 130}, "c": {"300 K": 44, "600 K": 45, "900 K": 47}}, "undoped_carriers_of_each_sign_per_cm3": {"300 K": 4.5e+20, "600 K": 4.7e+20, "900 K": 5e+20}, "fermi_level_below_the_valence_band_top_eV": {"300 K": [0.82, 0.82, 0.84, 1.15], "600 K": [0.83, 0.83, 0.85, 1.13], "900 K": [0.84, 0.84, 0.86, 1.12]}, "conductivity_mass_in_electron_masses": {"300 K": [0.21, 0.21, 0.22, 0.33], "600 K": [0.22, 0.22, 0.22, 0.34], "900 K": [0.23, 0.23, 0.24, 0.35]}, "seebeck_mass_in_electron_masses": {"300 K": [0.25, 0.25, 0.25, null], "600 K": [0.24, 0.24, 0.24, 0.17], "900 K": [0.23, 0.23, 0.23, 0.24]}, "highest_power_factor_over_relaxation_time_1e10_W_per_m_K2_s": {"300 K": 0.055, "600 K": 0.25, "900 K": 0.48}, "doping_at_that_power_factor_per_cm3": {"300 K": 9e+20, "600 K": 1e+21, "900 K": 1e+21}, "seebeck_coefficient_at_that_power_factor_microvolt_per_K": {"300 K": 3, "600 K": 5, "900 K": 7}, "overlap_of_these_bands_eV": 1.04}, "structure": {"cell": {"a": 4.503, "c": 7.277}, "sites": [["Dy", "2a", 0, 0, 0], ["Cu", "2b", "1/3", "2/3", 0.1739], ["Sn", "2b", "1/3", "2/3", 0.7693]], "relaxed_in": "r²SCAN", "starting_structure": "a calculated one from the Materials Project"}, "ground_state": {"method": "r²SCAN", "program": "our DFT code", "energy_above_hull_meV_per_atom": 0, "magnetic_order_without_4f_moments": "none"}, "notes_on_the_results": {"notes": ["The bands are r²SCAN's, corrected by a fit to HSE06's own levels at 78 k-points. Near the edges the fit misses a point that is left out of it by about 16 meV, on average.", "The bands have an overlap of 1.04 eV, against an overlap of 0.88 eV in r²SCAN. A narrow gap or an overlap can change much with the method, and these results with it. The 4f electrons of Dy are held in the core. That leaves out their moments, which would scatter the carriers, and their levels, which may lie in the gap and trap them.", "Within 0.3 eV of their top, the valence bands have maxima at a point near k = (0, 0, 0.12) (2 valleys, shared by 2 bands). Here k is in the reciprocal axes of the conventional cell. Valleys with a barrier of under 15 meV between them count as one.", "These bands leave out spin–orbit coupling, which our DFT code can't give with the PAW files that we made to hold 4f in the core. It would change the coefficient wherever it splits or moves a band's edge, and may well split the holes', which several bands share. In VASP's r²SCAN, the bands have an overlap of 0.87 eV with it, and an overlap of 0.86 eV without.", "BoltzTraP2 interpolated the bands from 658 k-points that symmetry leaves distinct, and misses further points in and around the overlap by about 3 meV.", "If the real crystal has a gap, even HSE06 may leave it too narrow or closed, since the structure was relaxed without one, which can move the bonds that set it.", "The undoped crystal's own electrons and holes change the coefficient by 10 μV/K or more up to 10²⁰ per cm³ at 300 K, up to 10²⁰ at 600 K and up to 10²¹ at 900 K, and the second set's often at heavier doping and lower temperature too. Those values, of which some even have their sign reversed, hang on the overlap, and on giving electrons and holes the same relaxation time.", "The undoped values hang on the overlap, and the coefficient above all on the assumption that electrons and holes have the same relaxation time. At 300, 600 and 900 K the two sets disagree even in its sign, so the bands alone don't settle it.", "The highest power factor is sought among the dopings of 10¹⁷ to 10²¹ per cm³ that give the coefficient the carriers' own sign, and leave the Fermi level within 0.5 eV of the overlap. At 600 and 900 K it is still rising at one of those limits. At 300, 600 and 900 K its coefficient is under 100 μV/K in size, so the carriers' own conduction of heat would leave a poor thermoelectric."]}, "run_times": {"this_property": ["Our DFT code, r²SCAN single point with band energies, 6 runs (6 atoms, 486 k-points): from 11 s (bands at 7 k-points) to 32 s (bands at 244 k-points) on 4 vCPUs, summing to 2.1 min.", "Gaussian-process model of a hybrid's correction to the bands, 4 runs: 1 to 2 s each on 4 vCPUs (Intel Xeon), summing to 7 s.", "Our DFT code, HSE06 single point with band energies, 3 runs (6 atoms, 75 k-points, light settings): from 2.0 min (bands at 20 k-points) to 3.2 min (bands at 28 k-points) on 16 vCPUs (AMD EPYC), summing to 7.5 min.", "BoltzTraP2, band interpolation and Boltzmann transport (6 atoms, 11 bands, 658 irreducible k-points): 27 s on 4 vCPUs (Intel Xeon).", "BoltzTraP2, band interpolation and search for valleys (6 atoms, 11 bands, 658 irreducible k-points): 23 s on 4 vCPUs (Intel Xeon).", "Together these used 2.2 vCPU-hours."]}}